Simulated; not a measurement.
{"formula": "HfTi3Bi2", "space_group": "C2/m", "property": "Bader charges", "method": {"name": "r²SCAN, with Bader's analysis of the density", "program": "our DFT code", "known_error": "In our tests on over 100 crystals, our DFT code's and VASP's mean charges of an element differed by 0.01 e in the median, and by about 0.3 e at most, in perchlorates, where our DFT code's match a calculation with all the electrons."}, "notes": ["Sites are numbered by element in the order of the structure's list, and are given only where an element's atoms differ by 0.05 e or more.", "A Bader charge is not an oxidation state: in a salt it's usually smaller, and in an alloy it also counts how the atoms share the space.", "Our own script averages the atoms' charges, and gives any maximum of the density on a bond between two like atoms of a non-metal or metalloid to those atoms.", "Electrons between the atoms, as in an electride, count as an atom's unless the density has a maximum there.", "The values leave out spin–orbit coupling.", "The remaining notes are on the crystal's structure and ground state.", "r²SCAN can give a metal moments that are too large, or that the real one lacks, and can choose the wrong order."], "caution": "The crystal's structure or ground state is in some doubt; see the notes after the results.", "structure": {"cell": {"a": 17.196, "b": 3.788, "c": 10.176, "beta": 122.48}, "sites": [["Hf", "4i", 0.1096, 0, 0.059], ["Ti", "4i", 0.0428, 0, 0.6769], ["Ti", "4i", 0.3244, 0, 0.0973], ["Ti", "4i", 0.4075, 0, 0.4663], ["Bi", "4i", 0.2329, 0, 0.7475], ["Bi", "4i", 0.4691, 0, 0.8007]], "relaxed_in": "r²SCAN", "starting_structure": "a calculated one from the Alexandria database"}, "values": {"mean_charges_e": {"Hf": 0.87, "Ti": 0.59, "Bi": -1.31}, "charges_of_unlike_sites_e": {"Ti1": 0.59, "Ti2": 0.71, "Ti3": 0.46, "Bi1": -1.38, "Bi2": -1.25}, "mean_basin_volumes_Å3": {"Hf": 19.3, "Ti": 15.6, "Bi": 36.8}}, "ground_state": {"method": "r²SCAN", "program": "our DFT code", "energy_above_hull_meV_per_atom": 103, "magnetic_order": "antiferromagnetic"}, "notes_on_the_results": {"notes": ["The remaining notes are on the crystal's structure and ground state.", "In its magnetic order, a distortion strains the crystal by up to 0.3% and shifts atoms by up to 0.06 Å, which is averaged out in the structure that is given."]}, "run_times": {"this_property": ["Our DFT code, r²SCAN single point with Bader charges (24 atoms, 240 k-points, spin-polarised): 5.2 min on 16 vCPUs (AMD EPYC)."]}}